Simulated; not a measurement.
{"capacitor": "A film of tetragonal (P4mm) PbTiO₃ (001), 17 cation planes thick, ending in PbO, at the polar bulk's lattice, between Pt(001) electrodes", "model": "It's a periodic stack at 0 K, which starts as one domain with abrupt, coherent interfaces, though the search may move their outermost anions. One slab of the electrode joins the film's top to the next image's bottom, which shorts the capacitor. The cell's area is 15.0 Å², each plane has 1 of the film's cations, and the electrodes are strained onto it. All but three planes at each face of the film move sideways as one, so in its middle the octahedra can't tilt, nor the film polarise in its plane. Each electrode is centred on the fourfold axis of a simple perovskite's cell, and the stack is held to whatever symmetry it has.", "method": "Plane-wave PAW DFT in VASP 6.6.1 at 520 eV, with 6 irreducible k-points, Gaussian smearing of 0.15 eV and no spin. For each face the learned potential PET-MAD proposed structures, from the registries that keep a simple perovskite's fourfold axis, at one orientation of the electrode. The whole stack's atoms and its third cell vector were then relaxed in r²SCAN+rVV10, with PET-MAD proposing the steps. Every other method is a single point on that structure. A barrier is the distance from the Fermi level to the film's band edge, extrapolated to its outermost cations along the straight line of the electrostatic potential at its middle's atoms, whose slope is the field. In a polar (001) fluorite that line is fitted with a tail from each face, which falls to 31% a plane, so its field is the one that the middle would have without the faces' distortions. r²SCAN+rVV10's edges are those of a crystal that repeats the film's middle, on a Γ-centred mesh and without spin–orbit coupling. Each other method's edges are those, moved by its difference from r²SCAN+rVV10 in the bulk. r²SCAN+rVV10, PBEsol, LDA and RPBE, whose gaps are too small, are each self-consistent in the whole stack, as is TASK, whose gap is wider. The values with HSE06's edges keep r²SCAN+rVV10's potential and Fermi level in the stack. HSE06's shift of the bulk's edges is calculated with the PAW file Pb_d, and everything else with Pb_d_GW. The polarisation is the Berry phase of the crystal that repeats the middle, and the displacement field adds the electrons' response to the film's field, by PBEsol's optical permittivity. A layer's offset is null where it lacks a fifth or more of the bulk's anions. A contact is a pair within 1.2 times the sum of its covalent radii, and isn't a bond where anions lie between two metals.", "known_errors": "These ideal interfaces miss our marks against measured ones, which are rough, oxidised and full of defects. Our 52 barriers with HSE06's edges are a mean of 0.6 eV (28%) off, counting three that we couldn't calculate as wholly wrong, and their changes between electrodes 0.47 eV (94%), with 71% of signs right. In GaN the Fermi level always came out too near the valence band, by up to 1.2 eV. In our own tests, HSE06 in the whole stack differed from its edges alone by a mean of 0.15 eV, and by up to 0.7 (25%). An electrode twice as thick moved two stacks' barriers by up to 0.07 eV (3%), and Quantum ESPRESSO matched VASP's PBEsol barriers to a mean of 0.01 eV (under 1%). The barriers' changes on switching also miss our mark. Eight are a mean of 0.7 eV (130%) from measured ones, which is worse than guessing no change. SrRuO₃'s screening length on BaTiO₃ is 2.1 and 3.4 times two measured ones. An electrode twice as thick moved two stacks' changes by 0.05 eV (14 and 10%). Faces of nearly the same energy can have very different barriers, and the search can miss a lower one. Between HfO₂, Hf₀.₅Zr₀.₅O₂ and ZrO₂ on one electrode, beyond the usual shift between those films, 30% of the barriers differed by over 0.25 eV (14% of their mean), and the worst by 2.5 eV, which can reverse the change on switching. So such a difference may come from the face that was found, and not from the film or electrode.", "numerical_checks": "The relaxation took 10 DFT points, and left a largest force of 0.021 eV/Å. A single point with spin ended with no moment over 0.05 µB. A finer k-mesh moves PBEsol's barriers by up to 0.044 eV (2.6% of its gap), and the voltage across the film from -0.369 to -0.387 V (by 5%).", "the_film's_bulk": {"lattice": "stress-free", "atoms_in_its_cell": 5, "that_cell's_r²SCAN+rVV10_edges_A": [3.879, 3.879, 4.179], "angles_deg": [90.0, 90.0, 90.0], "gaps_eV": {"r²SCAN+rVV10": 2.04, "PBEsol": 1.7, "LDA": 1.64, "RPBE": 1.78, "TASK": 2.55, "HSE06": 2.94}, "the_polar_phase's_r²SCAN+rVV10_polarisation_across_the_film_uC_per_cm2": 91.8, "its_PBEsol_optical_permittivity": 6.77}, "the_electrodes": {"crystal": "fcc Pt", "face": "Pt(001)", "r²SCAN+rVV10_bulk_a_b_c_A": [3.935, 3.935, 3.935], "principal_strains_to_fit_the_film_percent": [-1.4, -1.4], "atomic_planes": 5, "atoms_in_its_first_plane": {"Pt": 2}}, "on_switching": {"about": "The downward state is the upward one inverted. Each electrode keeps one registry in both polarities, but its bonding can change. The effective screening length is ε₀ times the barrier's change over the displacement field's, and is negative where that bonding outweighs the imperfect screening.", "either_electrode": {"electron_barrier_with_the_polarisation_pointing_away_less_towards_it_eV": {"r²SCAN+rVV10": 0.4, "PBEsol": 0.37, "LDA": 0.39, "RPBE": 0.4, "TASK": 0.51, "the_methods_agree_in_sign": "yes", "PBEsol_on_a_finer_k-mesh": 0.39}, "r²SCAN+rVV10_effective_screening_length_A": 0.02}}, "polarised_upwards": {"outcome": "It stays polar, with 97% of the bulk's polarisation across its middle.", "between_the_outermost_cation_planes_A": 33.34, "barriers_at_the_bottom_and_top_eV": {"HSE06's edges on r²SCAN+rVV10's line-up": {"for_electrons": [1.83, 1.43], "for_holes": [1.11, 1.51]}, "r²SCAN+rVV10": {"for_electrons": [1.31, 0.91], "for_holes": [0.73, 1.14]}, "PBEsol": {"for_electrons": [1.09, 0.72], "for_holes": [0.6, 0.97]}, "LDA": {"for_electrons": [1.05, 0.65], "for_holes": [0.59, 0.99]}, "RPBE": {"for_electrons": [1.14, 0.74], "for_holes": [0.64, 1.04]}, "TASK": {"for_electrons": [1.6, 1.09], "for_holes": [0.95, 1.46]}, "PBEsol_on_a_finer_k-mesh": {"for_electrons": [1.14, 0.75], "for_holes": [0.56, 0.95]}}, "upward_field_in_the_film_MV_per_cm": {"r²SCAN+rVV10": -1.2, "PBEsol": -1.1, "LDA": -1.2, "RPBE": -1.2, "TASK": -1.5}, "r²SCAN+rVV10_in_the_middle": {"upward_polarisation_of_its_structure_at_no_field_uC_per_cm2": 89.0, "upward_displacement_field_uC_per_cm2": 88.2, "strain_across_the_film_percent": -0.3}, "r²SCAN+rVV10_cation_planes_from_the_bottom": {"height_A": [0.0, 1.92, 4.14, 6.08, 8.31, 10.25, 12.48, 14.42, 16.65, 18.59, 20.81, 22.75, 24.97, 26.91, 29.14, 31.08, 33.34], "cations'_offset_above_their_layer's_anions_A": [0.47, 0.31, 0.45, 0.33, 0.45, 0.33, 0.46, 0.33, 0.45, 0.33, 0.45, 0.33, 0.45, 0.33, 0.46, 0.33, 0.47], "that_offset_in_the_bulk_A": [0.47, 0.34, 0.47, 0.34, 0.47, 0.34, 0.47, 0.34, 0.47, 0.34, 0.47, 0.34, 0.47, 0.34, 0.47, 0.34, 0.47], "states_at_the_Fermi_level_per_eV_and_cation": [0.13, 0.033, 0.0048, 0.0012, 0.00014, 4.5e-05, 7.9e-06, 2.4e-06, 7.6e-07, 1.4e-06, 2.7e-06, 2.3e-05, 4.4e-05, 0.0005, 0.0015, 0.0098, 0.066], "cations'_mean_Bader_charge_e": [1.43, 2.29, 1.43, 2.29, 1.43, 2.29, 1.43, 2.29, 1.43, 2.29, 1.43, 2.29, 1.43, 2.29, 1.43, 2.29, 1.16]}, "r²SCAN+rVV10_interfaces": {"bottom": {"outermost_cations_to_the_electrode's_first_plane_A": 2.6, "that_plane's_buckling_A": 0.3, "outermost_non-metals'_heights_beyond_those_cations_A": {"O": [0.47]}, "contacts_from_the_film_to_the_electrode": [{"pair": "O–Pt", "per_nm2": 6.6, "shortest_and_mean_A": [1.98, 1.98]}, {"pair": "Pb–Pt", "per_nm2": 6.6, "shortest_and_mean_A": [2.75, 2.75]}], "Bader_charge_of_the_electrode's_nearer_half_e_per_nm2": 0.87, "outermost_non-metals'_mean_Bader_charges_e": {"O": -1.06}, "search": "Of 4 structures relaxed on PET-MAD, no other was distinct and low enough to try in DFT."}, "top": {"outermost_cations_to_the_electrode's_first_plane_A": 2.69, "that_plane's_buckling_A": 0.06, "outermost_non-metals'_heights_beyond_those_cations_A": {"O": [-0.47]}, "contacts_from_the_film_to_the_electrode": [{"pair": "Pb–Pt", "per_nm2": 6.6, "shortest_and_mean_A": [2.66, 2.66]}], "Bader_charge_of_the_electrode's_nearer_half_e_per_nm2": -2.1, "outermost_non-metals'_mean_Bader_charges_e": {"O": -1.16}, "search": "Of 4 structures relaxed on PET-MAD, no other was distinct and low enough to try in DFT."}}, "r²SCAN+rVV10_structure": {"formula": "Pb9O25Ti8Pt10", "cell_A": [[3.879, 0.0, 0.0], [0.0, 3.879, 0.0], [0.0, 0.0, 46.695]], "atoms_x_y_z_A": "Pt 1.94 0.00 -4.64; Pt 0.00 1.94 -4.64; Pt 0.00 0.00 -2.75; Pt 1.94 1.94 -2.45; O 1.94 1.94 -0.47; Pb 0.00 0.00 0.00; O 1.94 0.00 1.61; O 0.00 1.94 1.61; Ti 1.94 1.94 1.92; O 1.94 1.94 3.69; Pb 0.00 0.00 4.14; O 1.94 0.00 5.75; O 0.00 1.94 5.75; Ti 1.94 1.94 6.08; O 1.94 1.94 7.85; Pb 0.00 0.00 8.31; O 1.94 0.00 9.92; O 0.00 1.94 9.92; Ti 1.94 1.94 10.25; O 1.94 1.94 12.02; Pb 0.00 0.00 12.48; O 1.94 0.00 14.09; O 0.00 1.94 14.09; Ti 1.94 1.94 14.42; O 1.94 1.94 16.19; Pb 0.00 0.00 16.65; O 1.94 0.00 18.26; O 0.00 1.94 18.26; Ti 1.94 1.94 18.59; O 1.94 1.94 20.36; Pb 0.00 0.00 20.81; O 1.94 0.00 22.42; O 0.00 1.94 22.42; Ti 1.94 1.94 22.75; O 1.94 1.94 24.52; Pb 0.00 0.00 24.97; O 1.94 0.00 26.58; O 0.00 1.94 26.58; Ti 1.94 1.94 26.91; O 1.94 1.94 28.68; Pb 0.00 0.00 29.14; O 1.94 0.00 30.75; O 0.00 1.94 30.75; Ti 1.94 1.94 31.08; O 1.94 1.94 32.87; Pb 0.00 0.00 33.34; Pt 0.00 0.00 36.00; Pt 1.94 1.94 36.06; Pt 1.94 0.00 38.03; Pt 0.00 1.94 38.03; Pt 1.94 1.94 40.00; Pt 0.00 0.00 40.09"}}, "run_times": ["r²SCAN+rVV10 relaxation of the film's bulk crystal in VASP (5 atoms): 538 s on 32 vCPUs (AMD EPYC).", "r²SCAN+rVV10, PBEsol, LDA, RPBE, TASK band edges of the film's bulk crystal in VASP (5 atoms): 48 s on 32 vCPUs (AMD EPYC).", "r²SCAN+rVV10, HSE06 band edges of the film's bulk crystal in VASP (5 atoms): 689 s on 32 vCPUs (AMD EPYC).", "r²SCAN+rVV10 Berry phases and PBEsol optical permittivity of the film's bulk crystal in VASP (5 atoms): 880 s on 32 vCPUs (AMD EPYC).", "r²SCAN+rVV10 relaxation of an electrode's bulk crystal in VASP (4 atoms): 309 s on 16 vCPUs (AMD EPYC).", "search for an interface's structure with the learned potential PET-MAD, 2 runs (27 atoms): 49 to 50 s each on 8 vCPUs (Intel Xeon).", "first relaxation of a capacitor with the learned potential PET-MAD (52 atoms): 24 s on 8 vCPUs (Intel Xeon).", "r²SCAN+rVV10 relaxation of a capacitor in VASP, with steps from PET-MAD (52 atoms): 1,501 s on 32 vCPUs (AMD EPYC).", "r²SCAN+rVV10 single point of a capacitor in VASP, with Bader charges by critic2 (52 atoms): 324 s on 32 vCPUs (Intel Xeon).", "PBEsol, LDA, RPBE single points of a capacitor in VASP (52 atoms): 318 s on 32 vCPUs (AMD EPYC).", "PBEsol single point of a capacitor in VASP (52 atoms): 414 s on 32 vCPUs (AMD EPYC).", "r²SCAN+rVV10 single point of a capacitor with spin in VASP (52 atoms): 1,295 s on 32 vCPUs (AMD EPYC).", "TASK single point of a capacitor in VASP (52 atoms): 423 s on 32 vCPUs (AMD EPYC).", "r²SCAN+rVV10 band edges and Berry phase of a crystal that repeats the film's middle in VASP (5 atoms): 237 s on 32 vCPUs (AMD EPYC)."]}